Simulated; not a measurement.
{"formula": "CrTa2O5N", "space_group": "P1", "property": "magnetic ground state among collinear orders", "method": {"name": "r²SCAN+U (U = 1 eV on Cr)", "program": "dft", "known_error": "On oxides and halides with a U in our tests, it told rightly whether a magnet has a net moment or is an antiferromagnet in 158 of 184, missed measured ordered moments by 0.3 μB on average, and gave an order to 10 of 11 that really have none. Its competing phases and elements may have used any of our builds. Put on one zero, their energies agreed within 0.13 meV per atom in nine of ten, but about one magnetic run in fifty ended in another state."}, "notes": ["The moments are spins alone, and a site's is that within a sphere whose radius is about 0.4 of its atom's shortest bond.", "A label such as Cr1 counts that element's sites, in the structure's order.", "The values with spin–orbit coupling rest on a further run, with no atom moved and the spins started along c. All the others leave it out.", "In our tests on oxides, the gap in r²SCAN with a U missed measured ones by 0.5 eV on average, and was about as often too wide as too narrow."], "caution": "Some of these results are doubtful; see the notes after them.", "values": {"magnetic_order": "antiferromagnetic", "kind_of_order_is_decided_in_this_method": true, "net_moment_μB_per_formula_unit": 0.0, "site_moments_μB": {"Cr1": [2.44, -2.44], "Cr2": [2.44, -2.44]}, "with_spin_orbit": {"sizes_of_spin_moments_μB": {"Cr": 2.44}}, "without_it_on_the_same_k_points": {"sizes_of_spin_moments_μB": {"Cr": 2.44}}, "list_of_orders": [{"order": "the ground state's order (spins opposed in half of the Cr1–Cr1 pairs at 4.70 Å and half of the Cr1–Cr2 pairs at 5.66 Å)", "energy_meV_per_magnetic_atom": -3.9}, {"order": "spins opposed in none of the Cr1–Cr1 pairs at 4.70 Å and all of the Cr1–Cr2 pairs at 5.66 Å", "energy_meV_per_magnetic_atom": -2.8}, {"order": "spins opposed in none of the Cr1–Cr1 pairs at 4.70 Å and half of the Cr1–Cr2 pairs at 5.66 Å", "energy_meV_per_magnetic_atom": -1.6}, {"order": "spins opposed in all of the Cr1–Cr1 pairs at 4.70 Å and half of the Cr1–Cr2 pairs at 5.66 Å", "energy_meV_per_magnetic_atom": -0.7}, {"order": "parallel spins", "energy_meV_per_magnetic_atom": 0}]}, "structure": {"cell": {"a": 4.701, "b": 4.701, "c": 9.16, "alpha": 89.79, "beta": 89.93, "gamma": 89.72}, "sites": [["Cr", "1a", 0, 0, 0], ["Cr", "1a", 0.4988, 0.5019, 0.499], ["Ta", "1a", 0.0003, 0.99, 0.337], ["Ta", "1a", 0.0157, 0.0013, 0.6788], ["Ta", "1a", 0.504, 0.4741, 0.8358], ["Ta", "1a", 0.5088, 0.4871, 0.1606], ["O", "1a", 0.1923, 0.1965, 0.4982], ["O", "1a", 0.1949, 0.1954, 0.172], ["O", "1a", 0.2998, 0.6983, 0.335], ["O", "1a", 0.3068, 0.7001, 0.6635], ["O", "1a", 0.3089, 0.6955, 0.0016], ["O", "1a", 0.6945, 0.3039, 0.3333], ["O", "1a", 0.6986, 0.3063, 0.6637], ["O", "1a", 0.7991, 0.8036, 0.4955], ["O", "1a", 0.802, 0.8029, 0.1735], ["O", "1a", 0.8043, 0.8049, 0.8299], ["N", "1a", 0.1966, 0.198, 0.833], ["N", "1a", 0.6996, 0.3025, 0.0027]], "relaxed_in": "r²SCAN+U (U = 1 eV on Cr)", "starting_structure": "a calculated one from the Alexandria database"}, "ground_state": {"method": "r²SCAN+U", "program": "dft", "energy_above_hull_meV_per_atom": 45}, "notes_on_the_results": {"notes": ["By their coarse meshes of k-points, the list's energies can be several meV off.", "Spins are opposed in half of the Cr1–Cr1 pairs at 4.70 Å and in half of the Cr2–Cr2 pairs at 4.70 Å. The spins form alternating (0 1 −1) layers, 4.2 Å apart.", "This is the lowest state found from 18 collinear starts. The list's distances and energies, per Cr, are from rougher runs with fewer k-points, on the structure relaxed from parallel spins. With the full k-points, and relaxed only where that promised a gain, this state lies 3.9 meV per Cr below parallel spins. Relaxing this order promised next to no gain, so its structure is the one to which the parallel start relaxed. The list leaves out the state without moments, which lies at +3053."]}}